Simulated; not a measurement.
{"formula": "Fe2SiO4", "space_group": "Pmc2_1", "property": "the elastic constants, and the bulk, shear and Young's moduli", "method": {"name": "small strains, starting from the crystal as relaxed in optB86b-vdW", "program": "VASP 6.6.1", "run_in": "optB86b-vdW", "as_run": ["VASP strained the relaxed crystal, in optB86b-vdW."], "in_general": "The cell is strained slightly along each independent direction, its atoms are relaxed, and the elastic constants are read from the stresses, in the ground state's own method and magnetic order. The moduli are Hill's means for a dense polycrystal at 0 K. They say how a perfect crystal gives at first, and nothing of when it yields or breaks. Our DFT code, VASP or ABINIT gives the forces and stresses, and our own scripts fit the constants to them. Outside our DFT code they also relax the atoms, and they correct VASP's stress for its cutoff.", "caveats": ["The ground state's runs didn't search the filling of the open d or f shell, so a state of lower energy, perhaps with a gap, may have been missed."]}, "notes": ["VASP strained the relaxed crystal, in optB86b-vdW."], "values": {"bulk_modulus_in_GPa": null, "shear_modulus_in_GPa": null, "Young's_modulus_in_GPa": null}, "structure": {"cell": {"a": 5.846, "b": 4.953, "c": 10.295}, "sites": [["Fe", "2a", 0, 0.2295, 0], ["Fe", "2b", 0.5, 0.2674, 0.4528], ["Fe", "4c", 0.2199, 0.2416, 0.7216], ["Si", "2a", 0, 0.3286, 0.3243], ["Si", "2b", 0.5, 0.1812, 0.1348], ["O", "2a", 0, 0.0018, 0.3292], ["O", "2a", 0, 0.4362, 0.1714], ["O", "2b", 0.5, 0.0427, 0.2815], ["O", "2b", 0.5, 0.4888, 0.6338], ["O", "4c", 0.2219, 0.4799, 0.3921], ["O", "4c", 0.2797, 0.0281, 0.0625]], "relaxed_in": "optB86b-vdW", "starting_structure": "a measured one from the Crystallography Open Database"}, "notes_on_the_results": {"notes": ["Stiffness: no result. A strained cell's calculation didn't finish."]}, "run_times": {"this_calculation": ["The learned potential PET-OMat, finite-difference Hessian to precondition DFT's relaxation (28 atoms): 27 s on 4 vCPUs (AMD EPYC).", "VASP, optB86b-vdW relaxation in a fixed cell for the elastic constants, unfinished (28 atoms, 720 k-points, spin-polarised): 5.0 h on 32 vCPUs (AMD EPYC).", "Together these used 160 vCPU-hours."]}}